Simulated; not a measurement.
{"formula": "Rb2NaRhH6", "space_group": "P-3m1", "property": "effective masses", "method": {"name": "r²SCAN without spin–orbit coupling or phonons, as the bare bands' conductivity masses, averaged over each edge's carriers at 300 K", "program": "The DFT code and BoltzTraP2 26.3.1"}, "notes": ["A carrier's mass is the harmonic mean over directions.", "The distance to the next band is the least at one k-point, among the states within 0.1 eV of the edge.", "A density-of-states mass gives the effective density of states at 300 K, and can lie under the conductivity mass where a band isn't parabolic.", "Spin–orbit coupling splits a degenerate valence top, and can make the holes' density-of-states mass lighter.", "Values are capped at 50 mₑ. A heavier mass is only rough, and the interpolation's noise can make it far too light.", "The remaining notes are on the crystal's structure and ground state.", "The gap in r²SCAN is typically 20 to 30% too narrow, by our tests."], "caution": "Some of these results are doubtful; see the notes after them.", "structure": {"cell": {"a": 6.067, "c": 5.594}, "sites": [["Rb", "2d", "1/3", "2/3", 0.3229], ["Na", "1a", 0, 0, 0], ["Rh", "1b", 0, 0, 0.5], ["H", "6i", 0.1309, 0.8691, 0.6708]], "relaxed_in": "r²SCAN", "starting_structure": "a calculated one from the Alexandria database"}, "values": {"electron_mass_mₑ": 1.0, "electron_masses_by_direction_mₑ": {"in the ab plane": 1.0, "along c": 1.1}, "electron_density_of_states_mass_mₑ": 2.3, "effective_density_of_conduction_states_at_300_K_per_cm3": 8.6e+19, "conduction_bottom_at": "L", "distance_to_the_next_conduction_band_eV": 0.49, "hole_mass_mₑ": 44, "hole_masses_by_direction_mₑ": {"in the ab plane": 30, "along c": "over 50"}, "hole_density_of_states_mass_mₑ": 40, "effective_density_of_valence_states_at_300_K_per_cm3": 6.3e+21, "valence_top_at": "Γ", "distance_to_the_next_valence_band_eV": 0.0}, "ground_state": {"method": "r²SCAN", "program": "dft", "energy_above_hull_meV_per_atom": 0, "magnetic_order": "none"}, "notes_on_the_results": {"notes": ["Holes, whose edge lies at Γ: 30.2 mₑ in the ab plane and 690 along c, with a harmonic mean of 44.4. Their density-of-states mass, with all bands and valleys, is 39.8 mₑ. Two bands meet at the edge, to within 5 meV.", "With spin–orbit coupling the valence top is at A, so the holes' masses may differ from these."], "on_the_method": {"known_error": "We have no test on bands as narrow as its holes', whose masses depend strongly on the functional, and whose real carriers often hop as small polarons."}}, "run_times": {"this_property": ["r²SCAN single point with band energies, 2 runs (10 atoms, 4×4×4 k-mesh): 5 s (bands at 51 k-points) and 8 s (bands at 115 k-points) on 4 vCPUs (AMD EPYC).", "r²SCAN single point with band energies, 3 runs (10 atoms, 4×4×4 k-mesh): from 5 s (bands at 184 k-points) to 8 s (bands at 320 k-points) on 16 vCPUs (AMD EPYC), summing to 20 s.", "BoltzTraP2, band interpolation and Boltzmann transport (10 atoms, 5 bands, 310 irreducible k-points): 7 s on 4 vCPUs (AMD EPYC).", "Together these used 6.7 vCPU-minutes."]}}